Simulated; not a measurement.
{"material": "amorphous Si₉₁Ca₉ oxynitride with 52% N", "family": "silicate glasses and oxynitrides", "design": {"base": "Si", "second": "Ca", "second_percent": 9, "third": null, "third_percent": 0, "fourth": null, "fourth_percent": 0, "nitrogen": 52}, "nominal_atomic_percent": {"Ca": 3.58, "N": 31.33, "O": 28.92, "Si": 36.17}, "method": "One cell of this glass, which learned potentials quenched from the melt and DFT then relaxed. One cell's values scatter about the glass's. Springs kept the hot anions from pairing. So fast a quench leaves more disorder than a real glass has, and the composition may really crystallise or unmix. VASP then calculated the cells in r²SCAN+rVV10 at one k-point, without spin. A cell counts as relaxed if no force is over 0.15 eV/Å. A learned potential proposes how the ions follow a strain or a field, and directions in which it slides are pinned. That can leave one cell's modulus a fifth too high. The moduli are Voigt's averages, an upper bound. Neighbours are counted within 1.32 times the cation's usual distance to its three nearest anions, and their means are over the cations. The mean bond length averages each kind of bond's median. The formation energy is from the elements' crystals and molecules, whose runs had their own cutoff and k-meshes, with no correction. The electrons' responses are plain r²SCAN's. The spectrum is of independent electrons on a finer mesh, with the empty bands raised by HSE06's shift. Tauc's line is fitted where α is 30,000 to 200,000 per cm, and no gap is given where it ends well below the cells' lowest transitions. The index is at 633 nm, from ε∞ in a finite field, with that spectrum's dispersion.", "check_against_measurements": {"summary": "Against measurements on dense films and bulk glasses of oxides and oxynitrides, this method's mean error, and its root-mean-square error in a change, were: density 1% low and 5% (45 cases); Young's modulus 18% low and 21% (29 cases); index 1% high and 3% (34 cases); dielectric constant κ 3% low and 37% (76 cases); Tauc gap 13% low and 23% (31 cases, and 1 with no value). Over amorphous materials of all sorts, they were 1% high and 2% for 50 bond lengths, and 1% high and 13% for 53 coordination numbers. No formation energy or thermal conductivity was compared.", "properties": {"density": {"bar": "met", "least_change_taken_as_resolved": "12%"}, "Young's modulus": {"bar": "missed, with an error in a change of 21% (23% among films), against a bar of 11% and 64% for predicting no change", "least_change_taken_as_resolved": "26%"}, "refractive index": {"bar": "missed, with an error in a change of 4.1% among films, against a bar of 3.5% and 19% for predicting no change", "least_change_taken_as_resolved": "7%"}, "dielectric constant κ": {"bar": "missed, with an error in a change of 37% (45% among films), against a bar of 15% and 90% for predicting no change", "least_change_taken_as_resolved": "57%"}, "Tauc gap": {"bar": "missed, with an error in a change of 23%, against a bar of 9% and 39% for predicting no change", "least_change_taken_as_resolved": "26%"}, "mean bond length": {"bar": "missed, with an error in a change of 2.7% among films, against a bar of 2% and 22% for predicting no change", "least_change_taken_as_resolved": "4%"}, "mean coordination number": {"bar": "missed, with an error in a change of 13% (15% among films), against a bar of 10% and 69% for predicting no change", "least_change_taken_as_resolved": "17%"}}}, "atoms_in_the_cell": {"Ca": 4, "N": 32, "O": 30, "Si": 37}, "density_g_per_cm3": 2.768, "youngs_modulus_gpa": 144.697, "mean_coordination": 4.073, "mean_bond_length_angstrom": 1.783, "formation_energy_ev_per_atom": -1.907, "bulk_modulus_gpa": 95.934, "shear_modulus_gpa": 57.943, "failures": [], "structure_from_the_learned_potential": {"cubic_cell_side_angstrom": 10.868, "positions_angstrom": {"Ca": [[6.683, 9.3, 0.89], [1.124, 0.511, 1.327], [7.477, 2.936, 6.36], [8.38, 6.048, 0.033]], "N": [[2.961, 3.547, 3.07], [2.115, 7.299, 9.094], [9.661, 10.429, 8.338], [8.972, 0.03, 0.372], [4.942, 9.479, 2.242], [6.674, 5.001, 1.294], [2.176, 2.068, 10.118], [1.748, 7.431, 1.335], [6.858, 9.415, 4.451], [10.722, 9.513, 2.437], [0.509, 1.935, 3.023], [9.146, 0.337, 4.142], [10.534, 9.954, 5.996], [4.4, 2.87, 5.335], [8.45, 8.262, 6.707], [9.738, 5.837, 5.022], [7.213, 9.665, 9.517], [9.311, 8.072, 4.153], [4.325, 5.624, 9.361], [2.443, 10.141, 9.567], [4.672, 8.48, 9.311], [6.847, 6.877, 5.598], [3.399, 0.71, 1.162], [6.833, 2.117, 0.733], [4.518, 8.231, 4.929], [5.914, 7.092, 3.112], [3.864, 0.242, 6.083], [1.597, 4.495, 0.719], [6.573, 1.204, 5.079], [5.683, 4.16, 7.266], [1.307, 0.879, 7.536], [5.783, 9.389, 6.983]], "O": [[9.468, 3.074, 4.757], [6.44, 3.744, 9.72], [5.639, 3.278, 3.014], [7.664, 1.37, 9.141], [0.005, 8.967, 10.605], [3.195, 5.17, 7.012], [8.637, 8.151, 0.938], [0.899, 4.29, 4.408], [1.868, 2.012, 5.226], [3.267, 2.538, 7.507], [10.693, 3.166, 9.486], [10.77, 6.335, 10.519], [8.569, 4.071, 8.044], [6.635, 6.311, 9.187], [10.488, 5.996, 2.289], [4.969, 1.527, 9.78], [4.265, 3.303, 0.701], [1.759, 4.642, 8.963], [9.731, 1.887, 7.197], [10.534, 7.859, 8.26], [4.226, 0.811, 3.617], [4.612, 5.285, 4.58], [1.029, 7.605, 3.909], [3.069, 8.818, 7.184], [0.027, 4.109, 6.865], [4.033, 5.576, 1.778], [5.618, 7.264, 0.516], [7.23, 0.167, 2.44], [2.363, 9.824, 2.836], [8.875, 2.233, 2.292]], "Si": [[0.482, 7.658, 9.67], [8.058, 1.145, 1.435], [9.81, 9.009, 7.339], [4.191, 9.398, 6.19], [5.832, 4.873, 8.726], [5.514, 8.726, 3.552], [10.448, 4.314, 5.322], [3.804, 10.631, 2.443], [6.087, 3.48, 1.476], [2.612, 1.396, 6.503], [1.97, 0.718, 9.062], [5.567, 6.179, 1.759], [1.578, 2.887, 3.872], [6.918, 8.609, 5.984], [5.408, 6.672, 4.692], [10.539, 0.464, 7.132], [8.46, 10.802, 9.508], [1.405, 8.513, 2.548], [3.773, 1.781, 0.042], [2.998, 8.759, 8.819], [0.81, 6.104, 1.092], [9.966, 3.362, 7.99], [7.406, 0.131, 4.118], [8.59, 7.064, 5.411], [3.098, 4.282, 1.552], [9.991, 9.682, 4.222], [9.815, 1.881, 3.6], [6.485, 2.155, 9.937], [2.822, 5.751, 8.525], [1.303, 3.603, 10.071], [4.409, 3.786, 3.953], [5.951, 9.307, 8.613], [9.774, 9.28, 0.955], [5.218, 6.963, 9.852], [10.454, 6.828, 3.74], [4.136, 3.778, 6.792], [4.899, 1.229, 5.026]]}}, "structure_relaxed_by_dft": {"cubic_cell_side_angstrom": 10.847, "positions_angstrom": {"Ca": [[6.682, 9.297, 0.894], [1.134, 0.492, 1.324], [7.464, 2.93, 6.36], [8.356, 6.06, 0.011]], "N": [[2.956, 3.536, 3.05], [2.108, 7.28, 9.09], [9.652, 10.411, 8.323], [8.962, 0.037, 0.374], [4.932, 9.451, 2.224], [6.684, 4.989, 1.285], [2.175, 2.068, 10.095], [1.735, 7.422, 1.329], [6.84, 9.404, 4.444], [10.705, 9.492, 2.449], [0.501, 1.94, 2.987], [9.133, 0.344, 4.132], [10.514, 9.932, 5.979], [4.38, 2.857, 5.322], [8.426, 8.244, 6.706], [9.714, 5.821, 5.024], [7.218, 9.63, 9.499], [9.291, 8.055, 4.157], [4.319, 5.615, 9.343], [2.421, 10.117, 9.567], [4.663, 8.47, 9.301], [6.824, 6.86, 5.605], [3.393, 0.716, 1.163], [6.818, 2.104, 0.716], [4.508, 8.208, 4.924], [5.903, 7.073, 3.112], [3.851, 0.24, 6.073], [1.589, 4.489, 0.721], [6.569, 1.209, 5.081], [5.673, 4.159, 7.237], [1.31, 0.87, 7.514], [5.761, 9.378, 6.974]], "O": [[9.454, 3.07, 4.752], [6.414, 3.734, 9.695], [5.632, 3.271, 2.999], [7.65, 1.362, 9.11], [10.843, 8.95, 10.587], [3.186, 5.169, 6.996], [8.62, 8.143, 0.953], [0.902, 4.292, 4.396], [1.842, 2.007, 5.203], [3.26, 2.535, 7.492], [10.662, 3.146, 9.474], [10.739, 6.316, 10.504], [8.547, 4.071, 8.034], [6.628, 6.312, 9.145], [10.459, 5.973, 2.292], [4.954, 1.508, 9.748], [4.256, 3.303, 0.679], [1.749, 4.63, 8.947], [9.713, 1.885, 7.176], [10.516, 7.836, 8.246], [4.238, 0.802, 3.611], [4.598, 5.265, 4.573], [1.03, 7.578, 3.911], [3.058, 8.795, 7.183], [0.037, 4.101, 6.861], [4.041, 5.574, 1.756], [5.661, 7.252, 0.509], [7.219, 0.172, 2.439], [2.365, 9.802, 2.835], [8.833, 2.254, 2.301]], "Si": [[0.482, 7.641, 9.658], [8.046, 1.151, 1.43], [9.793, 8.987, 7.33], [4.172, 9.378, 6.182], [5.823, 4.871, 8.697], [5.5, 8.709, 3.541], [10.434, 4.308, 5.318], [3.803, 10.61, 2.435], [6.093, 3.471, 1.464], [2.602, 1.4, 6.476], [1.965, 0.713, 9.042], [5.581, 6.166, 1.752], [1.569, 2.885, 3.844], [6.899, 8.601, 5.98], [5.392, 6.652, 4.687], [10.525, 0.461, 7.111], [8.45, 10.779, 9.488], [1.402, 8.492, 2.555], [3.761, 1.78, 0.032], [2.988, 8.738, 8.818], [0.801, 6.088, 1.096], [9.946, 3.358, 7.979], [7.392, 0.136, 4.114], [8.564, 7.045, 5.412], [3.096, 4.284, 1.539], [9.971, 9.665, 4.224], [9.794, 1.883, 3.588], [6.468, 2.146, 9.904], [2.811, 5.742, 8.514], [1.295, 3.594, 10.057], [4.397, 3.77, 3.939], [5.943, 9.295, 8.602], [9.762, 9.268, 0.969], [5.212, 6.954, 9.834], [10.426, 6.808, 3.74], [4.125, 3.777, 6.777], [4.896, 1.22, 5.027]]}}, "run_times": ["melt and quench on the learned potential PET-MAD-S 1.6 (with VASP's single points, to correct its pressure), 6 runs (101 to 103 atoms): 6,898 to 9,843 s each on 4 vCPUs (AMD EPYC).", "r²SCAN+rVV10 relaxation in VASP, 6 runs (101 to 103 atoms): 252 to 357 s each on 16 vCPUs (AMD EPYC, Intel Xeon).", "r²SCAN response to a field in VASP, 4 runs (101 to 103 atoms): 650 to 1,799 s each on 16 vCPUs (AMD EPYC, Intel Xeon).", "r²SCAN+rVV10 force constants in VASP, 4 runs (101 to 103 atoms): 482 to 606 s each on 16 vCPUs (AMD EPYC, Intel Xeon).", "r²SCAN+rVV10 elastic constants in VASP, 6 runs (101 to 103 atoms): 549 to 1,010 s each on 16 vCPUs (AMD EPYC, Intel Xeon).", "HSE06 levels in VASP, 4 runs (101 to 103 atoms): 96 to 153 s each on 16 vCPUs (AMD EPYC, Intel Xeon).", "r²SCAN optical spectrum in VASP, 4 runs (101 to 103 atoms): 388 to 566 s each on 16 vCPUs (AMD EPYC, Intel Xeon)."]}